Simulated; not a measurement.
{"fragment": "NiCp", "formula": "NiC5H5", "covered_by": "Si*, 18 in the cell, or 15.6 a nm²", "abbreviations": {"Cp": "cyclopentadienyl, C5H5"}, "face": "NiSi₂(111)", "about": "Part of a network of reactions for the thermal atomic layer deposition of NiSi2 on itself. The slab was cut from the crystal at rev-vdW-DF2's lattice (a = 5.437 Å), and is 10.9 Å thick, with its lowest 50% of atoms held and Si outermost. In rev-vdW-DF2 it had the lowest surface energy of 18 endings of 9 low-index faces that aren't polar, each in its smallest cell, at chemical potentials midway between those of the film's equilibria with its two neighbouring solids. In rev-vdW-DF2's tests of this slab with Cl, CO and an adatom, a finer k-mesh than the energies' moved an energy of adsorption by up to 0.02 eV (2.5%), a wider cell (where the site was the same) by 0.009 eV (1.1%), and more held layers by 0.01 eV (1.2%), where the percentages are of those energies' mean size.", "method": "Plane-wave PAW DFT in our DFT code. rev-vdW-DF2 made the structures and vibrations, from starts that learned potentials proposed, and r²SCAN+rVV10, optB88-vdW and RPBE are single points on those structures. optB88-vdW is close kin to rev-vdW-DF2, so their agreement shows little. RPBE has no dispersion, so it binds large fragments too weakly, to the slab and to each other. A star marks what is adsorbed. Energies are electronic, with no zero-point energy unless they say so. PET-MAD ran with D3 dispersion. The slab is Ni36Si72, with its lowest 54 atoms held, in a cell of 1.15 nm² by 30 Å, with a dipole correction. Its k-mesh is 2×2 shifted for structures and 3×3 shifted for energies, which are extrapolated from a Gaussian smearing of 0.2 eV. Each energy had a search for lower electronic states. rev-vdW-DF2's also tested for a magnet, and the other methods have spin only where it found one. In a bond or a structure the slab's atoms are marked (s) and the layer's (l), and z is from the slab's highest atom under the layer alone. Atoms count as bonded within 1.22 times the sum of their covalent radii plus 0.1 Å, and hollows of different stacking aren't told apart. Wavenumbers are with the slab held still, so by the reduced mass the stretch of a bond to one of its atoms is too low, by up to about half where that atom is much the lighter. The layer is held still too, so the stretch of a heavy atom's bond to one of its light atoms can be several times too low. The layer serves as the surface. Its atoms stay near their places in the lowest arrangement found in which all touch the slab, and none of the slab's moves by over about 1.8 Å. Each energy is taken against that layer alone. Whatever the equation names is added to the whole layer. Whether such a layer would form, or last at a process's temperature, isn't tested here.", "the_layer_alone_in_rev-vdW-DF2": {"copies_by_their_bonds": {"Si to 1 Ni and 3 Si": 9, "Si to 1 Si": 9}, "contacts_of_bonding_length_between_copies": {"Si–Si": 27}}, "known_errors": ["Against 9 binding energies of H, O and small molecules on Ru, Rh and Ir, derived from measurements, the mean absolute error was 0.33 eV (29% of the mean size) in rev-vdW-DF2, 0.49 (43%) in r²SCAN+rVV10, 0.33 (29%) in optB88-vdW and 0.29 (25%) in RPBE. In rev-vdW-DF2, all of them were too strong. RPBE's error is mostly that of NH₃ and two alkanes, which it binds too weakly or not at all. In rev-vdW-DF2, 7 differences between them of over 0.2 eV (0.61 on average) were 25% off, and 100% had the right sign. So rev-vdW-DF2 missed our pass mark (0.2 eV and 25%, with differences under 50% off and 85% right in sign). Trends between faces are barely tested. No measured case had a halogen, a precursor or a large ligand, or was on Mo or a compound.", "In all 26 whole reactions that were checked against tabulated enthalpies (of metal halides, carbonyls and RuO₄), all four methods put the way from the gaseous precursor to the film too far uphill, by a mean 1.6 to 1.9 eV a molecule (47% to 57% of the mean size). Their spread doesn't show this error, and how it's shared among the steps is unknown.", "That check is of clean faces. Among spectators only two values were checked, water's binding among O on Ru and CO's barrier to burning among O on Rh (with 0.44 of a layer, against the measured 0.5), and the mean absolute error was 0.18 eV (20% of the mean size) in rev-vdW-DF2, 0.33 (37%) in r²SCAN+rVV10, 0.18 (21%) in optB88-vdW and 0.27 (30%) in RPBE. These are too few for a pass.", "A lower arrangement may exist. A fragment that is no step's reactant has seldom had such a start.", "Of 161 random states and tops on covered faces, a search twice as long from another seed found one lower by over 0.1 eV for 29 (18%), by 1.12 eV at most, and only a higher one for 25. It found one for 1 of the 2 that had none.", "In 14 random cases with no spin in the narrower cells, VASP's r²SCAN+rVV10 gave the saddles' heights over their two ends within 0.008 eV of this program's on average (1.0% of their mean size), and 0.04 eV at worst."], "search": "The learned potential PET-MAD relaxed 112 starts, and then 96 changes to the lowest. Another learned potential relaxed the lowest again, with more starts. DFT relaxed 5 of the proposed structures.", "reaction": "Ni(solid) + 5 CH4(g) → Ni(Cp)* + 7.5 H2(g)", "its_energy_eV": {"covered": {"rev-vdW-DF2": 5.08, "r²SCAN+rVV10": 5.78, "optB88-vdW": 5.06, "RPBE": 6.35, "range": "1.29 eV, 23% of their mean size (0.72 eV without RPBE)", "signs": "agree"}, "clean": {"rev-vdW-DF2": 4.63, "r²SCAN+rVV10": 5.27, "optB88-vdW": 4.64, "RPBE": 5.94}}, "rise_from_the_clean_face_eV": {"rev-vdW-DF2": 0.45, "r²SCAN+rVV10": 0.51, "optB88-vdW": 0.43, "RPBE": 0.4, "range": "0.11 eV, 25% of their mean size (0.08 eV without RPBE)", "signs": "agree"}, "in_rev-vdW-DF2": {"bonded": "Ni to 4 Si; C to 1 Si", "bonded_on_the_clean_face": "Ni to 3 Ni and 4 Si; C to 1 Si", "bonds_to_the_slab_Å": {"Ni1–Si(l)": [2.13, 2.31, 2.31, 2.36], "C6–Si(l)": [2.02]}, "own_bonds_Å": {"Ni1–C2": 2.16, "Ni1–C4": 2.11, "C2–C4": 1.42, "C4–C6": 1.5, "C6–C8": 1.47, "C2–C10": 1.45, "C8–C10": 1.37}, "bader_charge_e": -0.84, "bader_charges_e": {"Ni1": -0.28, "C2": -0.11, "C4": -0.14, "C6": -0.5, "C8": -0.05, "C10": -0.03}, "work_function_eV": {"the_layer_alone": 4.77, "with_it": 4.27}, "wavenumbers_cm-1": "65 79 109 149 181 188 228 301 329 569 612 740 749 777 805 843 850 893 922 975 1023 1045 1086 1220 1256 1356 1366 1485 3013 3103 3111 3118 3130", "structure_Å": "Ni1 0.00 0.00 3.44; C2 -0.62 0.16 5.50; H3 0.28 0.59 5.95; C4 -0.75 -1.16 5.03; H5 -0.02 -1.97 5.15; C6 -2.20 -1.40 4.74; H7 -2.64 -2.39 4.92; C8 -2.87 -0.19 5.22; H9 -3.95 -0.03 5.16; C10 -1.94 0.74 5.61; H11 -2.15 1.76 5.93; Si(l) -1.96 -1.12 2.76; Si(l) -0.07 -0.06 1.31; Si(l) 1.88 -1.05 2.59; Si(l) 0.03 2.14 2.57"}, "run_times": ["a search for a fragment's layers with the learned potential PET-MAD (129 atoms): 3,088 s on 16 vCPUs (AMD EPYC).", "anneals by molecular dynamics, and relaxations with a learned potential, and not DFT (126 atoms): 99 s on one shared H100.", "relaxations with a learned potential, and not DFT, 2 runs (126 to 137 atoms): 1 to 30 s each on one shared H100.", "rev-vdW-DF2 relaxation of a slab in our DFT code, 7 runs (126 to 137 atoms): 77 to 619 s each on 16 vCPUs (AMD EPYC, Intel Xeon).", "rev-vdW-DF2 single point on a slab in our DFT code, with a search for lower electronic states, 4 runs (126 to 137 atoms): 62 to 525 s each on 16 vCPUs (AMD EPYC, Intel Xeon).", "a search for a fragment's poses with the learned potential PET-MAD (137 atoms): 1,404 s on 16 vCPUs (Intel Xeon).", "r²SCAN+rVV10 single point on a slab in our DFT code, with a search for lower electronic states, 2 runs (126 to 137 atoms): 332 to 443 s each on 16 vCPUs (AMD EPYC, Intel Xeon).", "optB88-vdW single point on a slab in our DFT code, with a search for lower electronic states, 2 runs (126 to 137 atoms): 72 to 143 s each on 16 vCPUs (AMD EPYC, Intel Xeon).", "RPBE single point on a slab in our DFT code, with a search for lower electronic states, 2 runs (126 to 137 atoms): 53 to 81 s each on 16 vCPUs (AMD EPYC).", "rev-vdW-DF2 force constants of an adsorbate by finite differences in our DFT code, 2 runs (137 atoms): 774 to 1,379 s each on 16 vCPUs (AMD EPYC, Intel Xeon)."]}